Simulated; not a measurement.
{"formula": "Sr2MgTeO6", "space_group": "C2/m", "property": "Seebeck coefficient against doping and temperature", "of": {"carriers": "holes"}, "method": {"name": "Boltzmann equation at a constant relaxation time, on HSE06's bands with spin–orbit coupling, as our own script fitted them to its levels and r²SCAN's", "program": "The DFT code and BoltzTraP2 26.3.1"}, "notes": ["BoltzTraP2 interpolated the bands from 394 k-points that symmetry leaves distinct, and misses further points near the edges by about 1 meV.", "Each mass is that of one parabolic band with as many holes and the same conductivity or Seebeck coefficient.", "The values without an axis are for grains of all orientations side by side. In so low a symmetry the axes are the conductivity's principal ones, which are found anew at each doping and temperature.", "While one sign of carrier conducts, the coefficient depends on how the relaxation time changes with energy, and not on its length. The second set of values has scattering in proportion to the density of states, which in doped crystals missed measurements by more, nearly always falling short, and sometimes had the wrong sign.", "Doping only moves the Fermi level in the static crystal's bands, which is crude at 10²¹ per cm³. Phonon drag and polarons are left out, and whether the crystal can be so doped or so heated isn't calculated.", "The remaining notes are on the crystal's structure and ground state.", "The gap in r²SCAN is typically 20 to 30% too narrow, by our tests."], "caution": "Some of these results are doubtful; see the notes after them.", "values": {"net_doping_per_cm3": [1e+18, 1e+19, 1e+20, 1e+21], "seebeck_coefficient_microvolt_per_K": {"300 K": [708, 510, 314, 135], "600 K": [791, 593, 395, 202], "900 K": [832, 634, 436, 240]}, "seebeck_coefficient_with_scattering_by_density_of_states_microvolt_per_K": {"300 K": [649, 451, 258, 92], "600 K": [743, 544, 347, 160], "900 K": [792, 594, 396, 203]}, "seebeck_coefficient_by_axis_microvolt_per_K": {"best conducting": {"300 K": [694, 496, 300, 123], "600 K": [778, 580, 382, 191], "900 K": [822, 624, 426, 230]}, "second": {"300 K": [700, 502, 306, 128], "600 K": [783, 584, 387, 195], "900 K": [824, 625, 427, 231]}, "third": {"300 K": [785, 587, 386, 178], "600 K": [834, 635, 436, 235], "900 K": [864, 665, 467, 267]}}, "conductivity_over_relaxation_time_1e18_per_ohm_m_s": {"300 K": [0.016, 0.16, 1.6, 15], "600 K": [0.013, 0.13, 1.3, 13], "900 K": [0.011, 0.11, 1.1, 11]}, "conductivity_over_relaxation_time_by_axis_1e18_per_ohm_m_s": {"best conducting": {"300 K": [0.023, 0.23, 2.3, 19], "600 K": [0.017, 0.17, 1.7, 16], "900 K": [0.014, 0.14, 1.4, 13]}, "second": {"300 K": [0.019, 0.19, 1.9, 17], "600 K": [0.015, 0.15, 1.5, 14], "900 K": [0.012, 0.12, 1.2, 11]}, "third": {"300 K": [0.0061, 0.061, 0.64, 8.2], "600 K": [0.0081, 0.081, 0.81, 8.5], "900 K": [0.008, 0.08, 0.8, 8.0]}}, "fermi_level_below_the_valence_band_top_eV": {"300 K": [-0.15, -0.09, -0.03, 0.05], "600 K": [-0.36, -0.24, -0.12, 0.02], "900 K": [-0.59, -0.41, -0.23, -0.04]}, "conductivity_mass_in_electron_masses": {"300 K": [1.7, 1.7, 1.8, 1.9], "600 K": [2.1, 2.1, 2.1, 2.2], "900 K": [2.5, 2.5, 2.5, 2.6]}, "seebeck_mass_in_electron_masses": {"300 K": [5.3, 5.3, 5.3, 5.3], "600 K": [5.0, 5.0, 5.0, 4.9], "900 K": [4.6, 4.6, 4.6, 4.5]}, "highest_power_factor_over_relaxation_time_1e10_W_per_m_K2_s": {"300 K": 27, "600 K": 52, "900 K": 61}, "doping_at_that_power_factor_per_cm3": {"300 K": 8e+20, "600 K": 1e+21, "900 K": 1e+21}, "seebeck_coefficient_at_that_power_factor_microvolt_per_K": {"300 K": 151, "600 K": 202, "900 K": 240}, "gap_of_these_bands_eV": 4.59}, "structure": {"cell": {"a": 9.694, "b": 5.596, "c": 5.63, "beta": 125.43}, "sites": [["Sr", "4i", 0.2499, 0, 0.7481], ["Mg", "2a", 0, 0, 0], ["Te", "2d", 0, 0.5, 0.5], ["O", "4i", 0.2594, 0, 0.2133], ["O", "8j", 0.024, 0.2584, 0.2842]], "relaxed_in": "r²SCAN", "starting_structure": "a calculated one from the Materials Project"}, "ground_state": {"method": "r²SCAN", "program": "dft", "energy_above_hull_meV_per_atom": 0, "magnetic_order": "none"}, "notes_on_the_results": {"notes": ["The bands are r²SCAN's, corrected by a fit to HSE06's own levels at 50 k-points. Near the edges the fit misses a point that is left out of it by about 2 meV, on average.", "The bands have a gap of 4.59 eV, against a gap of 3.54 eV in r²SCAN with spin–orbit coupling.", "Within 0.3 eV of their top, the valence bands have maxima at Γ (one valley), at the zone-boundary point k = (0.5, 0.5, −0.5) (2 valleys, 0.02 eV lower), at Γ (one valley, 0.09 eV lower) and at Γ (one valley, 0.23 eV lower). Here k is in the reciprocal axes of the conventional cell. Valleys with a barrier of under 15 meV between them count as one.", "The highest power factor is sought among the dopings of 10¹⁷ to 10²¹ per cm³ that give the coefficient the carriers' own sign, and leave the Fermi level within 0.5 eV of the gap. At 600 and 900 K it is still rising at one of those limits."], "on_the_method": {"known_error": "In our only tests with gaps over 1 eV in r²SCAN, on three oxides and TiCoSb, whose gaps reach 2.2 eV, it fell short of all 14 measured coefficients, typically by a third."}}, "run_times": {"this_property": ["r²SCAN+SOC single point with band energies, 5 runs (10 atoms, 4×4×4 k-mesh): from 9 s (bands at 17 k-points) to 25 s (bands at 149 k-points) on 16 vCPUs (AMD EPYC), summing to 89 s.", "Gaussian-process model of a hybrid's correction to the bands, 3 runs: 1 to 2 s each on 4 vCPUs (AMD EPYC), summing to 5 s.", "HSE06+SOC single point with band energies, 2 runs (10 atoms, 48 k-points, light settings): 65 s (bands at 15 k-points) and 80 s (bands at 18 k-points) on 16 vCPUs (AMD EPYC).", "BoltzTraP2, band interpolation and Boltzmann transport (10 atoms, 9 bands, 394 irreducible k-points): 11 s on 4 vCPUs (AMD EPYC).", "BoltzTraP2, band interpolation and search for valleys (10 atoms, 9 bands, 394 irreducible k-points): 7 s on 4 vCPUs (AMD EPYC).", "Together these used 64 vCPU-minutes."]}}